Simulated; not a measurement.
{"formula": "Fe(H2PO2)3", "space_group": "R-3", "property": "orbital make-up of the electronic states", "method": {"name": "r²SCAN+rVV10, with Löwdin's projections of the states", "program": "our DFT code", "known_error": "In our tests on 61 crystals, our DFT code and VASP agreed within 0.05 eV on a centre and 1 point on a share nine times in ten, but another choice of orbitals often changes a share by 10 to 60% of itself, and typically moves a centre by 0.1 eV, or by 0.3 for an early metal's d and 0.7 for a metal's p."}, "notes": ["Our DFT code projects the states on free atoms' orbitals, made orthogonal by Löwdin's method, and our own script averages over energy, so counts and shares are approximate.", "A shell's centre is the mean energy of the middle 80% of its filled states, over all its element's atoms, and its marks are the means around their 10% and 90% points. Its count includes its share of the bonds, so a formally empty shell has one too.", "What a shell has below the lowest energy that is counted, as in the 2s bands of N, O and F, is left out, so its count can be short.", "Energies are from the valence-band top, and states are counted down to −12 eV. A shell may have gaps between its marks, so its centre is a mean and needn't be a level. Weight in a distant band can pull a mark far out, and the centre too.", "The shares of the highest filled and the lowest empty state are means over any states that are degenerate with them. Those within 0.3 eV can differ, since a flatter band nearby can outweigh that state.", "The rest of the states lies in shells that aren't named, such as most elements' outer s, or in no orbital, as between the atoms. Most metals' empty p shells aren't projected on, so their neighbours' counts and shares take in part of that weight.", "The remaining notes are on the crystal's structure and ground state.", "Without a U, the gap in r²SCAN+rVV10 of a compound with moments on an open d shell can be several times too narrow.", "r²SCAN+rVV10 can choose the wrong magnetic order, or give one to a crystal that really has none."], "structure": {"cell": {"a": 10.761, "c": 9.707}, "sites": [["Fe", "3a", 0, 0, 0], ["Fe", "3b", 0, 0, 0.5], ["H", "18f", 0, 0.3409, 0.4187], ["H", "18f", 0.0698, 0.5049, 0.9046], ["P", "18f", 0.0129, 0.8057, 0.2461], ["O", "18f", 0.0432, 0.1702, 0.6182], ["O", "18f", 0.0538, 0.1739, 0.8839]], "relaxed_in": "r²SCAN+rVV10", "starting_structure": "a measured one from the Crystallography Open Database"}, "values": {"filled_shells": {"Fe 3d": {"electrons_per_atom": 5.7, "centre_eV": -4.05, "lower_mark_eV": -6.2, "upper_mark_eV": -1.0}, "H 1s": {"electrons_per_atom": 1.0, "centre_eV": -4.37, "lower_mark_eV": -9.4, "upper_mark_eV": -0.8}, "P 3p": {"electrons_per_atom": 1.9, "centre_eV": -5.28, "lower_mark_eV": -7.7, "upper_mark_eV": -2.8}, "O 2p": {"electrons_per_atom": 5.1, "centre_eV": -2.9, "lower_mark_eV": -6.4, "upper_mark_eV": -0.9}}, "shares_within_0.3_eV_of_the_valence_band_top_percent": {"O 2p": 57, "Fe 3d": 22, "H 1s": 15, "P 3p": 1, "the rest": 5}, "shares_within_0.3_eV_of_the_conduction_band_bottom_percent": {"Fe 3d": 89, "O 2p": 8, "P 3p": 1, "H 1s": 1, "the rest": 1}, "shares_of_the_highest_filled_state_percent": {"O 2p": 59, "Fe 3d": 23, "H 1s": 13, "P 3p": 1, "the rest": 4}, "shares_of_the_lowest_empty_state_percent": {"Fe 3d": 90, "O 2p": 7, "P 3p": 1, "H 1s": 1, "the rest": 1}}, "ground_state": {"method": "r²SCAN+rVV10", "program": "our DFT code", "energy_above_hull_meV_per_atom": 107, "magnetic_order": "ferrimagnetic"}, "notes_on_the_results": {"notes": ["The remaining notes are on the crystal's structure and ground state.", "Its volume ends 8% smaller than in the measured structure from which it began. The calculation leaves out thermal and zero-point expansion.", "Its opposed Fe moments are equal, as in an antiferromagnet, and it counts as ferrimagnetic only because no symmetry relates their sites."]}, "run_times": {"this_property": ["Our DFT code, r²SCAN+rVV10 single point with density of states (32 atoms, 4×4×4 k-mesh, 9×9×9 k-mesh for the density of states, spin-polarised): 61 s on 16 vCPUs (AMD EPYC)."]}}